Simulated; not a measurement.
{"formula": "Sc4MgCo3", "space_group": "P4/mmm", "property": "Bader charges", "method": {"name": "r²SCAN, with Bader's analysis of the density", "program": "our DFT code", "known_error": "In our tests on over 100 crystals, our DFT code's and VASP's mean charges of an element differed by 0.01 e in the median, and by about 0.3 e at most, in perchlorates, where our DFT code's match a calculation with all the electrons."}, "notes": ["Sites are numbered by element in the order of the structure's list, and are given only where an element's atoms differ by 0.05 e or more.", "A Bader charge is not an oxidation state: in a salt it's usually smaller, and in an alloy it also counts how the atoms share the space.", "Our own script averages the atoms' charges, and gives any maximum of the density on a bond between two like atoms of a non-metal or metalloid to those atoms.", "Electrons between the atoms, as in an electride, count as an atom's unless the density has a maximum there.", "The remaining notes are on the crystal's structure and ground state.", "r²SCAN puts the magnetic metals Cr, Fe and Co too low in energy beside many of their compounds, so one that has been made can seem unstable, most of all where that element is among its competing phases.", "r²SCAN can give a metal moments that are too large, or that the real one lacks, and can choose the wrong order."], "structure": {"cell": {"a": 3.164, "c": 14.119}, "sites": [["Sc", "2g", 0, 0, 0.1702], ["Sc", "2g", 0, 0, 0.3894], ["Mg", "1c", 0.5, 0.5, 0], ["Co", "1d", 0.5, 0.5, 0.5], ["Co", "2h", 0.5, 0.5, 0.2732]], "relaxed_in": "r²SCAN", "starting_structure": "a guess, made by putting other elements into another crystal's structure, and relaxing or resizing it with learned potentials"}, "values": {"mean_charges_e": {"Sc": 1.35, "Mg": -0.03, "Co": -1.79}, "charges_of_unlike_sites_e": {"Sc1": 1.26, "Sc2": 1.44, "Co1": -1.48, "Co2": -1.94}, "mean_basin_volumes_Å3": {"Sc": 12.2, "Mg": 22.4, "Co": 23.4}}, "ground_state": {"method": "r²SCAN", "program": "our DFT code", "energy_above_hull_meV_per_atom": 1, "magnetic_order": "ferromagnetic"}, "run_times": {"this_property": ["Our DFT code, r²SCAN single point with Bader charges (8 atoms, 676 k-points, spin-polarised): 86 s on 4 vCPUs (AMD EPYC)."]}}